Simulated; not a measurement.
{"formula": "MgVO(PO4)", "space_group": "P-1", "property": "band gap and magnetic moments under pressure", "method": {"name": "r²SCAN+U (U = 1 eV on V), from cells of slightly less and more volume with the shape and atoms relaxed, at 0 K", "program": "dft", "known_error": "In our tests of r²SCAN on nine mostly stiff crystals without moments, the gap's dE/d ln V was on average 1.0 eV from the measured one and its dE/dP 7 meV per GPa, though a soft crystal's error per GPa can be many times that, and those tests say nothing of a magnet's slopes."}, "notes": ["The remaining notes are on the crystal's structure and ground state.", "In our tests on oxides, the gap in r²SCAN with a U missed measured ones by 0.5 eV on average, and was about as often too wide as too narrow.", "r²SCAN+U can choose the wrong magnetic order, or give one to a crystal that really has none."], "caution": "Some of these results are doubtful; see the notes after them.", "values": {"gap_slope_with_pressure_meV_per_GPa": -0.8, "gap_slope_with_log_volume_eV": 0.09, "least_direct_gap_slope_with_log_volume_eV": -0.58, "log_moment_slope_with_log_volume": 0.15, "hydrostatic_bulk_modulus_GPa": 116}, "structure": {"cell": {"a": 5.233, "b": 5.506, "c": 6.966, "alpha": 106.8, "beta": 107.02, "gamma": 97.64}, "sites": [["Mg", "2i", 0.2517, 0.6214, 0.2469], ["V", "1a", 0, 0, 0], ["V", "1b", 0, 0, 0.5], ["P", "2i", 0.3275, 0.6168, 0.7429], ["O", "2i", 0.1009, 0.9217, 0.2534], ["O", "2i", 0.1356, 0.6525, 0.8764], ["O", "2i", 0.242, 0.7294, 0.5633], ["O", "2i", 0.3259, 0.3239, 0.6506], ["O", "2i", 0.3678, 0.27, 0.1148]], "relaxed_in": "r²SCAN+U (U = 1 eV on V)", "starting_structure": "a calculated one from the Materials Project"}, "ground_state": {"method": "r²SCAN+U", "program": "dft", "energy_above_hull_meV_per_atom": 40, "band_gap_eV": 0.94, "magnetic_order": "ferromagnetic", "kind_of_order_is_decided_in_this_method": false}, "notes_on_the_results": {"notes": ["With 2% less and more volume (steps of 0.02 in ln V), and the shape and atoms relaxed, in the same magnetic order, the pressure changes by +2.41 and −2.24 GPa, which is a bulk modulus of 116 GPa. Each 1% of volume changes a by 0.25%, b by 0.27% and c by 0.49%, and the angles too.", "The r²SCAN+U gap changes by 0 meV when squeezed and by +4 meV when stretched, so dE/d ln V is 0.09 eV and dE/dP is −0.8 meV per GPa. The two sides differ, so that slope is rough.", "The least direct gap changes by +14 meV when squeezed and by −10 meV when stretched, so its dE/d ln V is −0.58 eV and its dE/dP is 5.0 meV per GPa.", "The integral of the spin density's size, which is 0.27 μB per atom, changes by −0.29% when squeezed and by +0.33% when stretched, so d ln m/d ln V is 0.15. The net moment doesn't change.", "A slope of under 1 eV in the volume is within the method's error, so even its sign is unsure.", "The remaining notes are on the crystal's structure and ground state.", "The magnetic order is undecided, since the lowest states are too close to rank with confidence."]}, "run_times": {"this_property": ["r²SCAN+U relaxation in a fixed cell, 9 runs (16 atoms, 245 k-points, spin-polarised): from 22 s (1 step) to 2.4 min (5 steps) on 16 vCPUs, summing to 11 min.", "r²SCAN+U single point with band energies, 3 runs (16 atoms, 245 k-points, bands at 90 k-points, spin-polarised): 25 to 28 s each on 16 vCPUs (AMD EPYC), summing to 78 s.", "Together these used 3.3 vCPU-hours."]}}